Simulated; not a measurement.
{"formula": "Al5C3N", "space_group": "P6_3/mmc", "property": "band gap's change with temperature", "method": {"name": "the non-adiabatic theory of Allen, Heine and Cardona, with r²SCAN's electrons and harmonic phonons from displaced atoms in a supercell, and a learned potential's thermal expansion", "program": "VASP 6.6.1, with our DFT code for the Born charges, the electronic permittivity and the expansion's effect on the gap; UPET 0.3.1 for the learned potentials; phonopy 4.13.0 to test the phonons; and our own scripts for the force constants, the longest polar waves, Fröhlich's estimate and the expansion", "known_error": "In our tests on tetrahedral group IV, III–V and II–VI semiconductors, 12 slopes near 300 K were typically 12% off measurement, mostly too gentle, and 15 zero-point shifts 40% off (most against the values in Miglio et al., arXiv:2011.12765), mostly too large in size, but other crystals may err far more: in LiH the method missed nearly all of the gap's measured fall from 0 to 300 K."}, "notes": ["Each shift, and each change of the cell, is from the static crystal, whose atoms are at rest. A band edge's shift is positive upward in energy. The edges' wave vectors are the ground state's, and a real or warm crystal may order its valleys otherwise. Excitons, spin–orbit coupling and the phonons' anharmonicity are left out.", "The thermal expansion is by the quasi-harmonic approximation to first order, in the learned potential PET-OMAD, on a structure that the potential relaxed and DFT didn't. Its strains are put on the cell that is given, and DFT gives their effect on the gap.", "Such potentials' expansions are typically 10 to 20% off measurement, and sometimes far more, and they often err on which axis expands more.", "The phonons were calculated in one supercell, of 162 atoms and with one wave vector for its electrons, and interpolated to a mesh of 24×24×4, with a correction for longer polar waves.", "A broadening of the levels by 20 meV leaves the polar phonons' part of the slope unsure by about 20%, and usually too steep.", "Fröhlich's binding, αħω, is what the field of the polar phonons alone would give a carrier at its band edge, and is only for comparison. Its mass is the square of the mean of √m over directions and over the edge's bands, a polar phonon's energy from the edge.", "The gap at 300 K is the ground state's gap plus the shift, so it has that gap's error.", "The remaining notes are on the crystal's structure and ground state.", "A measured crystal that otherwise matches it is reported with a distortion to a lower symmetry, which the calculated one lacks.", "The gap in r²SCAN is typically 20 to 30% too narrow, by our tests."], "values": {"slope_at_300_K_meV_per_K": -0.42, "zero_point_shift_meV": -275, "shift_at_300_K_meV": -338, "change_from_0_to_300_K_meV": -63, "band_gap_at_300_K_in_r²SCAN_eV": 1.5, "by_vibrations_at_a_fixed_lattice": {"slope_at_300_K_meV_per_K": -0.4, "zero_point_shift_meV": -275, "shift_at_300_K_meV": -335}, "by_thermal_expansion": {"slope_at_300_K_meV_per_K": -0.01, "zero_point_shift_meV": 0, "shift_at_300_K_meV": -3}, "valence_edge_at_a_fixed_lattice": {"at": "Γ", "slope_at_300_K_meV_per_K": 0.19, "zero_point_shift_meV": 152, "shift_at_300_K_meV": 182}, "conduction_edge_at_a_fixed_lattice": {"at": "M", "slope_at_300_K_meV_per_K": -0.21, "zero_point_shift_meV": -122, "shift_at_300_K_meV": -153}, "frohlich_coupling": {"hole": 2.1, "electron": 0.77}, "frohlich_binding_meV": {"hole": 174, "electron": 64}, "frohlich_mass_m_e": {"hole": 2.8, "electron": 0.39}, "mean_electronic_permittivity": 6.5, "mean_static_permittivity": 17.5, "mean_polar_phonon_meV": 83, "mean_phonon_meV": 60, "rms_displacement_along_one_axis_pm": {"C": {"0 K": 5.2, "300 K": 6.3}, "N": {"0 K": 4.8, "300 K": 5.9}, "Al": {"0 K": 4.6, "300 K": 6.6}}, "volume_change_in_a_learned_potential_percent": {"0 K": 0.98, "300 K": 1.28}, "axes_change_at_300_K_in_a_learned_potential_percent": {"a": 0.34, "c": 0.6}}, "measured": ["Measured on Al5C3N (alloy, P63/mmc): band gap 2.2 eV."], "structure": {"cell": {"a": 3.328, "c": 20.806}, "sites": [["Al", "2c", "1/3", "2/3", 0.25], ["Al", "4e", 0, 0, 0.1541], ["Al", "4f", "1/3", "2/3", 0.0479], ["C", "2a", 0, 0, 0], ["C", "4f", "1/3", "2/3", 0.14], ["N", "2b", 0, 0, 0.25]], "relaxed_in": "r²SCAN", "starting_structure": "a measured one from the Crystallography Open Database"}, "ground_state": {"method": "r²SCAN", "program": "our DFT code", "energy_above_hull_meV_per_atom": 47, "band_gap_eV": 1.84, "magnetic_order": "none"}, "notes_on_the_results": {"notes": ["A second learned potential, PET-MAD, gives its own expansion, likewise of a structure that it relaxed, which moves the gap by −1 meV at 0 K and −4 meV at 300 K, with a slope of −0.016 meV/K.", "Halving that mesh moves the shifts at 0 and 300 K by 16 and 12 meV, and the slope by 0.02 meV/K.", "In VASP's runs for the vibrations, the gap between the wave vectors of the ground state's edges is 1.83 eV before any shift.", "The remaining notes are on the crystal's structure and ground state.", "The crystal's relaxation began in space group P6_3mc with 18 atoms in the primitive cell, and ended within 0.03 Å of the higher symmetry of space group P6_3/mmc."]}, "run_times": {"this_property": ["Our DFT code, r²SCAN single point, 8 runs (18 atoms): from 8 s to 12 s (both of those: 242 k-points) on 4 vCPUs (AMD EPYC), summing to 82 s.", "Our DFT code, r²SCAN DFPT permittivity and Born charges with their ground state (18 atoms, 128 k-points, further k-points of its own for the field's response): 12 s on 16 vCPUs (AMD EPYC).", "The learned potential PET-OMAD, relaxation, and quasi-harmonic phonons in supercells (18-atom unit cell): 1.8 min on 4 vCPUs (Intel Xeon).", "Our DFT code, r²SCAN single point with band energies, 7 runs (18 atoms, 98 k-points, bands at 31 k-points): 8 to 12 s each on 4 vCPUs (AMD EPYC), summing to 70 s.", "The learned potential PET-MAD, relaxation, and quasi-harmonic phonons in supercells (18-atom unit cell): 3.0 min on 4 vCPUs (Intel Xeon)."]}}